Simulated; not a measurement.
{"material": "amorphous Y₀.₉Al₀.₁O₁.₅ on Ge", "family": "amorphous insulators on silicon, germanium and other cubic channels", "design": {"channel": "Ge", "host": "Y", "guest": "Al", "share": 0.1, "nitrogen": 0}, "what": "band alignment of amorphous Y₀.₉Al₀.₁O₁.₅ and Ge(001), as the mean of 10 stacks", "method": "A stack is periodic, with two abrupt interfaces on Ge(001), and has no native oxide, interlayer, hydrogen or fixed charge. The insulator has just enough extra anions to take the electrons of the faces' cut bonds. The insulator was melted and quenched between the faces by the learned potential PET-MAD, with every mass set to 25 u, under restraints that keep the channel whole, its back bonds free of anions, the anions apart and the film unpolarised. Then r²SCAN relaxed it for up to about eight steps at one k-point, with the channel's inner planes held, and lined up the two sides by the potentials at their atoms. The insulator's edges are medians over 6 cells of the glass alone, which PET-MAD quenched and r²SCAN relaxed. They are from PBE0 with 1/ε∞ of exact exchange, in one snapshot of PET-MAD's zero-point and 300 K vibrations. The channel's edges are HSE06's at r²SCAN's lattice, with the valence edge raised as spin–orbit coupling raises r²SCAN's. The code is our DFT code, but for the channel's lattice and spin–orbit shift and the glass's ε∞, which are VASP's. The optical permittivity is from r²SCAN in VASP.", "check_against_measurements": {"summary": "This method failed its check, against internal photoemission from one group on 12 channels and photoemission from seven groups on silicon. Between channels, a change in the insulator's conduction edge over the channel's valence edge was 0.68 eV off (root mean square), where 0.5 was allowed and predicting no change gives 0.70. A change of insulator was 0.69 eV off for electrons, against 0.64, and 0.87 for holes, against 0.92. Without silica, both were about twice as far off as predicting no change. Against internal photoemission, the conduction edges of insulators other than silica lay 0.5 eV too low on silicon, on average, and 0.5 eV too high on germanium. Barriers for holes were 0.7 eV too high on average, and Al₂O₃'s and HfO₂'s on silicon 0.9 to 2.3 eV too high. Nine of the alloy channels weren't compared, SiGe among them. The channel's gap, which the barrier for electrons subtracts, is unchecked, as are the density, the permittivity and the bonds.", "properties": {}}, "caveats": ["The potential feels no long-range field, and it sets where the ions near the interface end up, and so the interface's dipole. Melting eight pairs again in r²SCAN moved their mean barriers by up to 0.7 eV, and the standard errors leave that out.", "A stack has a gap if r²SCAN gives it over 0.3 eV at its one k-point. The others are averaged in, and the mean is unsound if they are the majority.", "By our own rule, a cell is partly crystallised if its cations' strongest Bragg peak is over half a perfect crystal's. Glassy ones have 0.15 to 0.4 of it, and some lie between.", "The hybrid's gaps of these glasses can miss those of real films by about 2 eV either way. Silica's is 9.9 eV against a measured 8.9 (Afanas'ev and Stesmans, 2000)."], "percent_of_stacks_with_a_gap": 90.0, "channel_gap_ev": 0.618, "values": {"electron_barrier_ev": 2.796, "hole_barrier_ev": 2.43, "insulator_gap_ev": 5.844, "density_g_cm3": 4.79, "optical_permittivity": 3.676}, "standard_errors_of_sampling": {"electron_barrier_ev": 0.151, "hole_barrier_ev": 0.103, "insulator_gap_ev": 0.128, "density_g_cm3": 0.037, "optical_permittivity": 0.026}, "standard_deviation_between_stacks_ev": 0.294, "with_the_glass_edges_from": {"r2scan": {"electron_barrier_ev": 2.193, "hole_barrier_ev": 1.311}, "hse06": {"electron_barrier_ev": 2.46, "hole_barrier_ev": 2.05}, "dielectric_dependent_pbe0_at_rest": {"electron_barrier_ev": 2.867, "hole_barrier_ev": 2.553}}, "partly_crystallised_but_counted_with_the_rest": {"stacks": "0 of 10", "cells_of_the_glass": "1 of 6"}, "definitions": "The barrier for holes is the channel's valence edge less the insulator's, and that for electrons is the insulator's conduction edge less the channel's. By our own rule, the glass's valence edge passes over one filled level for every 20 anions, which in oxides usually puts it 0.2 to 0.7 eV under the highest, and with nitrogen can put it further. Its conduction edge passes over up to as many empty levels that are spread over fewer than ten atoms.", "run_times": ["r²SCAN and HSE06 on the channel's crystal in our DFT code (8 atoms): 44 s on 16 vCPUs (Intel Xeon).", "melt, quench and vibrations of the glass with PET-MAD, 6 runs (100 atoms): 1,407 to 1,757 s each on 4 vCPUs (AMD EPYC).", "r²SCAN relaxation of the glass in our DFT code, 6 runs (100 atoms): 154 to 314 s each on 16 vCPUs (AMD EPYC).", "levels of the glass in our DFT code, once with HSE06 and twice with dielectric-dependent PBE0, 6 runs (100 atoms): 286 to 358 s each on 16 vCPUs (AMD EPYC, Intel Xeon).", "melt and quench of the insulator on the channel with PET-MAD, 10 runs (229 atoms): 893 to 1,689 s each on 16 vCPUs (AMD EPYC).", "r²SCAN relaxation of the stack in our DFT code, 10 runs (229 atoms): 256 to 777 s each on 16 vCPUs (AMD EPYC, Intel Xeon)."]}